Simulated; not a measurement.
{"material": "C2/m NbSb₂(20-1) on P-3m1 Ti₂O(01-11)", "family": "joints between two conductors", "design": {"substrate": "Ti2O", "film": "NbSb2", "fit": 1}, "method": "One abrupt interface between two stoichiometric slabs in vacuum, at 0 K, with the film strained to the substrate. Indices are on the axes of each space group's standard setting. Each crystal was relaxed beforehand in r²SCAN+rVV10 in VASP. The learned potential PET-MAD ranked its faces and endings, and with D3 chose the arrangement, and but for magnetic metals and some other magnets set the film's thinning and inner displacements and each slab's far face, which DFT holds as they are. r²SCAN+rVV10 in our DFT code (PAW, 480 eV, dipole correction) relaxed up to 6 Å on each side of the interface, and the same atoms of each slab alone, for up to three pairs of endings. The values are those of the pair with the highest work of separation less the cost of its two cuts, which is the potential's less what the bare slabs gain in DFT.", "check_against_measurements": {"summary": "The works were compared with published values for 30 pairs. The 6 pairs of solid elements, whose values rest on estimated surface energies, were 0.27 J/m² off (root mean square), but the 24 of a metal on a carbide, nitride or boride, mostly measured as liquid drops and then raised by 28% (the median by which the solid metals' calculated surface energies exceed their liquids' measured surface tensions), were 1.3 J/m² too high on average, and their differences hardly beat predicting none (1.15 against 1.26 J/m²). The work functions of 41 faces, nearly all of elements, were 0.31 eV off, and 0.11 eV too low on average. Works between other compounds, and the distance, are unchecked. About a fifth of the library was added after this comparison: most of its magnets, ordered alloys and semimetals, every crystal of over 24 atoms, and those with Pr, Nd or a noble gas.", "properties": {"work of separation": {"bar": "missed, with an error in a change of 1.18 J/m², against a bar of 0.45 and 1.44 for predicting no change", "least_change_taken_as_resolved": "1.45 J/m²"}, "contact potential": {"bar": "missed, with an error in a change of 0.41 eV, against a bar of 0.30 and 0.82 for predicting no change", "least_change_taken_as_resolved": "0.45 eV"}}}, "warnings": ["Nothing tests how far the two crystals would react in time, or whether this interface could be grown. Other faces, endings or oxygen contents can give very different values."], "caution": "Some of these results are doubtful; see the notes after them.", "substrate": {"formula": "Ti2O", "space_group": "P-3m1", "lattice_lengths_A": [2.948, 2.948, 4.814], "face": "(01-11)", "cells_in_the_ending": 1, "outer_planes_before_relaxing": "Ti₂O, Ti₂O at 2.4 Å", "on_the_relaxed_bare_face": "each element's outermost atom lies at a depth of 0.0 Å for O and 0.1 Å for Ti", "bare_work_function_eV": 3.58}, "film": {"formula": "NbSb2", "space_group": "C2/m", "lattice_lengths_A": [10.262, 3.658, 8.371], "face": "(20-1)", "cells_in_the_ending": 1, "outer_planes_before_relaxing": "Sb, Sb at 0.3 Å, Nb at 1.0 Å, Nb at 2.1 Å", "on_the_relaxed_bare_face": "each element's outermost atom lies at a depth of 0.0 Å for Sb and 1.0 Å for Nb", "note": "The lattice lengths are the unstrained crystal's, and the bare levels the strained film's.", "bare_work_function_eV": 4.81}, "fit": "3 cells of NbSb₂(20-1) on 5 of Ti₂O(01-11), with [1-32] along [5-1-4-3], in 80.3 Å² and 144 atoms; the film is strained by +0.9% and −0.7% in the plane and +0.2% along its normal", "values": {"work_of_separation_J_per_m2": 2.28, "shortest_distance_across_A": 2.71, "contact_potential_eV": 1.22}, "standard_errors": {}, "definitions": {"work_of_separation_J_per_m2": "The energy to part the interface into two relaxed slabs, with the film still strained.", "shortest_distance_across_A": "The shortest distance between an atom of the substrate and one of the film.", "contact_potential_eV": "The film's work function less the substrate's, on the bare faces that join."}, "search": ["the learned potential PET-MAD, with D3's dispersion, relaxed 32 placings, and has a work of separation of 2.59 J/m² for this one", "Ti₂O ends, before relaxing and in one cell of its face, in Ti₂O, Ti₂O at 2.4 Å", "NbSb₂ ends, before relaxing and in one cell of its face, in Sb, Sb at 0.3 Å, Nb at 1.0 Å, Nb at 2.1 Å"], "other_endings": [], "bonding": "shortest distance across 2.71 Å (Sb–Ti, the film's atom first); contacts within 1.17 times their covalent radii and 0.7 Å of both atoms' shortest: Sb–Ti 19.9 per nm² at 2.71–3.19 Å, Nb–Ti 3.7 per nm² at 3.26–3.48 Å", "structure": {"cell_A": [[-7.37, -5.449, 0.0], [7.37, -5.449, 0.0], [0.0, 0.0, 40.32]], "symbols": "Ti O Ti Ti O Ti Ti O Ti Ti O Ti Ti O Ti Ti O Ti Ti O Ti Ti O Ti Ti O Ti Ti O Ti Ti O Ti Ti O Ti Ti O Ti Ti O Ti Ti O Ti Ti O Ti Ti O Ti Ti O Ti Ti O Ti Ti O Ti Ti O Ti Ti O Ti Ti O Ti Ti O Ti Ti O Ti Ti O Ti Ti O Ti Ti O Ti Ti O Ti Ti O Ti Sb Sb Nb Nb Sb Sb Sb Sb Nb Nb Sb Sb Sb Sb Nb Nb Sb Sb Sb Sb Nb Nb Sb Sb Sb Sb Nb Nb Sb Sb Sb Sb Nb Nb Sb Sb Sb Sb Nb Nb Sb Sb Sb Sb Nb Nb Sb Sb Sb Sb Nb Nb Sb Sb", "substrate_atoms": 90, "positions_from_the_learned_potential_A": [[-2.94, -3.38, 6.79], [-1.47, -4.79, 6.7], [5.89, -6.31, 7.04], [-1.47, -4.61, 8.94], [5.89, -6.13, 9.1], [-2.95, -2.19, 9.23], [5.9, -5.77, 11.19], [4.42, -7.31, 11.32], [-1.47, -3.4, 11.47], [4.42, -6.96, 13.44], [-1.47, -3.04, 13.57], [-2.95, -4.57, 13.69], [-1.46, -2.74, 15.67], [-2.97, -4.24, 15.82], [4.4, -5.78, 15.89], [-2.94, -3.97, 17.89], [-4.44, -5.47, 17.89], [-1.49, -1.47, 18.02], [0.0, -3.38, 6.79], [1.48, -4.79, 6.7], [-5.9, -6.31, 7.04], [1.47, -4.61, 8.94], [-5.9, -6.13, 9.1], [-0.0, -2.19, 9.23], [-5.9, -5.77, 11.19], [0.0, -1.86, 11.32], [1.47, -3.4, 11.47], [0.0, -1.51, 13.44], [1.47, -3.04, 13.61], [0.01, -4.57, 13.71], [1.48, -2.73, 15.79], [0.01, -4.24, 15.9], [0.03, -0.33, 15.91], [-0.0, -3.99, 18.11], [-1.54, -5.5, 17.86], [1.49, -1.42, 18.44], [1.48, -8.82, 6.79], [-4.42, -4.79, 6.7], [2.95, -6.31, 7.04], [-4.42, -4.61, 8.94], [2.95, -6.13, 9.1], [1.47, -7.64, 9.23], [2.95, -5.77, 11.19], [1.47, -7.31, 11.32], [-4.42, -3.4, 11.47], [1.47, -6.96, 13.44], [2.95, -8.49, 13.6], [-5.9, -4.58, 13.69], [2.92, -8.17, 15.75], [1.48, -9.69, 15.77], [1.48, -5.78, 15.97], [1.49, -9.49, 18.47], [0.02, -0.02, 17.92], [2.94, -6.92, 18.32], [2.95, -3.38, 6.79], [4.43, -4.79, 6.7], [-2.95, -6.31, 7.04], [4.42, -4.61, 8.94], [-2.95, -6.13, 9.1], [2.94, -2.19, 9.23], [-2.95, -5.77, 11.19], [-4.42, -7.31, 11.32], [4.42, -3.4, 11.47], [-4.42, -6.96, 13.44], [-2.95, -8.49, 13.57], [2.94, -4.57, 13.72], [-2.97, -8.19, 15.67], [2.93, -4.24, 15.9], [-4.45, -5.78, 15.9], [2.95, -3.97, 18.16], [1.48, -5.48, 17.98], [-2.94, -6.93, 18.05], [-1.47, -8.82, 6.79], [0.0, -10.24, 6.7], [-0.0, -6.31, 7.04], [0.0, -10.05, 8.94], [-0.0, -6.13, 9.1], [-1.48, -7.64, 9.23], [0.0, -5.77, 11.19], [-1.47, -7.31, 11.32], [-0.0, -8.85, 11.47], [-1.47, -6.96, 13.44], [-0.0, -8.49, 13.59], [5.89, -4.58, 13.69], [0.04, -8.18, 15.74], [-1.45, -9.69, 15.8], [-1.46, -5.79, 15.88], [-1.49, -9.43, 17.85], [4.47, -5.49, 17.9], [0.01, -6.91, 18.28], [-0.85, -9.08, 33.62], [2.4, -3.64, 33.36], [4.51, -5.45, 32.54], [0.08, -3.63, 31.45], [2.18, -5.45, 30.9], [-2.0, -9.08, 30.51], [7.28, -5.45, 28.54], [3.08, -5.45, 28.22], [-2.18, -9.08, 27.58], [0.78, -5.45, 26.43], [2.89, -3.64, 25.8], [6.06, -5.45, 25.47], [0.61, -5.45, 23.53], [3.79, -3.62, 23.16], [5.87, -5.45, 22.52], [1.49, -3.63, 21.47], [3.51, -5.43, 20.7], [-0.59, -9.03, 20.45], [-0.85, -1.82, 33.62], [2.4, -7.27, 33.36], [-2.86, -3.63, 32.54], [0.08, -7.27, 31.45], [2.18, -9.08, 30.9], [-2.0, -1.81, 30.51], [-0.09, -3.63, 28.54], [-4.29, -3.63, 28.22], [-2.18, -1.82, 27.58], [0.78, -9.08, 26.43], [2.89, -7.28, 25.8], [-1.31, -3.63, 25.47], [0.6, -9.07, 23.49], [3.77, -7.28, 23.14], [-1.52, -3.64, 22.57], [1.48, -7.28, 21.41], [-3.84, -3.57, 20.48], [-0.52, -1.9, 20.51], [-0.85, -5.45, 33.62], [-4.97, -5.45, 33.36], [-2.86, -7.26, 32.54], [-7.29, -5.45, 31.45], [2.18, -1.82, 30.9], [-2.0, -5.45, 30.51], [-0.09, -7.27, 28.54], [-4.29, -7.26, 28.22], [-2.18, -5.45, 27.58], [0.78, -1.82, 26.43], [-4.48, -5.46, 25.8], [-1.31, -7.26, 25.47], [0.6, -1.82, 23.51], [-3.64, -5.44, 23.11], [-1.51, -7.25, 22.55], [-5.92, -5.44, 21.42], [-3.88, -7.34, 20.55], [-0.51, -5.42, 20.6]], "relaxed_positions_A": [[-2.94, -3.38, 6.79], [-1.47, -4.79, 6.7], [5.89, -6.31, 7.04], [-1.47, -4.61, 8.94], [5.89, -6.13, 9.1], [-2.95, -2.19, 9.23], [5.9, -5.77, 11.19], [4.42, -7.31, 11.32], [-1.47, -3.4, 11.47], [4.42, -6.96, 13.44], [-1.47, -3.05, 13.57], [-2.95, -4.57, 13.71], [-1.45, -2.73, 15.67], [-2.96, -4.24, 15.82], [4.4, -5.79, 15.89], [-2.93, -3.96, 17.89], [-4.45, -5.47, 17.93], [-1.53, -1.46, 18.04], [0.0, -3.38, 6.79], [1.48, -4.79, 6.7], [-5.9, -6.31, 7.04], [1.47, -4.61, 8.94], [-5.9, -6.13, 9.1], [-0.0, -2.19, 9.23], [-5.9, -5.77, 11.19], [0.0, -1.86, 11.32], [1.47, -3.4, 11.47], [0.0, -1.51, 13.44], [1.47, -3.05, 13.62], [0.01, -4.57, 13.71], [1.48, -2.71, 15.81], [0.01, -4.24, 15.89], [0.03, -0.34, 15.94], [0.02, -4.0, 18.11], [-1.53, -5.48, 17.86], [1.48, -1.41, 18.45], [1.48, -8.82, 6.79], [-4.42, -4.79, 6.7], [2.95, -6.31, 7.04], [-4.42, -4.61, 8.94], [2.95, -6.13, 9.1], [1.47, -7.64, 9.23], [2.95, -5.77, 11.19], [1.47, -7.31, 11.32], [-4.42, -3.4, 11.47], [1.47, -6.96, 13.44], [2.95, -8.49, 13.6], [-5.89, -4.58, 13.69], [2.91, -8.16, 15.76], [1.48, -9.69, 15.8], [1.48, -5.79, 15.96], [1.47, -9.49, 18.47], [0.03, -0.02, 17.94], [2.94, -6.92, 18.31], [2.95, -3.38, 6.79], [4.43, -4.79, 6.7], [-2.95, -6.31, 7.04], [4.42, -4.61, 8.94], [-2.95, -6.13, 9.1], [2.94, -2.19, 9.23], [-2.95, -5.77, 11.19], [-4.42, -7.31, 11.32], [4.42, -3.4, 11.47], [-4.42, -6.96, 13.44], [-2.95, -8.5, 13.57], [2.94, -4.57, 13.71], [-2.98, -8.18, 15.68], [2.94, -4.24, 15.89], [-4.45, -5.79, 15.94], [2.95, -3.98, 18.16], [1.49, -5.48, 17.99], [-2.9, -6.93, 18.09], [-1.47, -8.82, 6.79], [0.0, -10.24, 6.7], [-0.0, -6.31, 7.04], [0.0, -10.05, 8.94], [-0.0, -6.13, 9.1], [-1.48, -7.64, 9.23], [0.0, -5.77, 11.19], [-1.47, -7.31, 11.32], [0.0, -8.85, 11.47], [-1.47, -6.96, 13.44], [-0.0, -8.5, 13.6], [5.9, -4.57, 13.71], [0.04, -8.16, 15.75], [-1.46, -9.69, 15.81], [-1.46, -5.8, 15.88], [-1.5, -9.41, 17.85], [4.47, -5.48, 17.9], [0.01, -6.92, 18.27], [-0.84, -9.11, 33.66], [2.4, -3.67, 33.41], [4.52, -5.48, 32.59], [0.09, -3.66, 31.5], [2.19, -5.48, 30.95], [-1.99, -9.11, 30.56], [7.29, -5.48, 28.59], [3.09, -5.48, 28.27], [-2.17, -9.11, 27.63], [0.79, -5.48, 26.48], [2.9, -3.67, 25.84], [6.07, -5.48, 25.52], [0.59, -5.49, 23.58], [3.79, -3.65, 23.17], [5.86, -5.48, 22.51], [1.47, -3.66, 21.52], [3.47, -5.46, 20.69], [-0.58, -9.04, 20.45], [-0.84, -1.84, 33.66], [2.4, -7.3, 33.41], [-2.85, -3.66, 32.59], [0.09, -7.29, 31.5], [2.19, -9.11, 30.95], [-1.99, -1.84, 30.56], [-0.08, -3.66, 28.59], [-4.28, -3.66, 28.27], [-2.17, -1.84, 27.63], [0.79, -9.11, 26.48], [2.9, -7.3, 25.84], [-1.3, -3.66, 25.52], [0.56, -9.11, 23.53], [3.77, -7.31, 23.14], [-1.51, -3.68, 22.56], [1.47, -7.32, 21.44], [-3.87, -3.6, 20.49], [-0.5, -1.95, 20.5], [-0.84, -5.48, 33.66], [-4.97, -5.48, 33.41], [-2.85, -7.29, 32.59], [-7.28, -5.48, 31.5], [2.19, -1.85, 30.95], [-1.99, -5.47, 30.56], [-0.08, -7.29, 28.59], [-4.28, -7.29, 28.27], [-2.17, -5.48, 27.63], [0.79, -1.84, 26.48], [-4.47, -5.49, 25.84], [-1.3, -7.29, 25.52], [0.56, -1.83, 23.55], [-3.64, -5.47, 23.11], [-1.51, -7.28, 22.54], [-5.92, -5.47, 21.4], [-3.93, -7.38, 20.56], [-0.47, -5.45, 20.59]], "largest_force_eV_per_A": 0.019}, "notes_on_the_results": {"warnings": ["NbSb₂ has few states at its Fermi level, which its faces, strain or doping can therefore move, and it's calculated without spin–orbit coupling."]}, "run_times": ["structure search with the learned potential PET-MAD and D3 (144 atoms): 134 s on 16 vCPUs (Intel Xeon).", "r²SCAN+rVV10 relaxation of a slab in our DFT code, 3 runs (54 to 144 atoms): 58 to 276 s each on 16 vCPUs (AMD EPYC).", "r²SCAN+rVV10 single point of a slab in our DFT code (144 atoms): 391 s on 60 vCPUs (Intel Xeon).", "r²SCAN+rVV10 single point of a slab in our DFT code, 2 runs (54 to 90 atoms): 94 to 233 s each on 16 vCPUs (AMD EPYC)."]}